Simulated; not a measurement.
{"formula": "Fe4Te3Se", "space_group": "P1", "property": "Bader charges", "method": {"name": "r²SCAN+rVV10, with Bader's analysis of the density", "program": "our DFT code", "known_error": "In our tests on over 100 crystals, our DFT code's and VASP's mean charges of an element differed by 0.01 e in the median, and by about 0.3 e at most, in perchlorates, where our DFT code's match a calculation with all the electrons."}, "notes": ["Sites are numbered by element in the order of the structure's list, and are given only where an element's atoms differ by 0.05 e or more.", "A Bader charge is not an oxidation state: in a salt it's usually smaller, and in an alloy it also counts how the atoms share the space.", "Our own script averages the atoms' charges, and gives any maximum of the density on a bond between two like atoms of a non-metal or metalloid to those atoms.", "The values leave out spin–orbit coupling.", "The remaining notes are on the crystal's structure and ground state.", "In square sheets of Fe in tetrahedra, r²SCAN gives moments that are too large, and often a gap. Real crystals with such sheets are mostly metals, with smaller moments or, as in FeSe and LiFeAs, no magnetic order.", "r²SCAN+rVV10 can choose the wrong magnetic order, or give one to a crystal that really has none."], "caution": "The crystal's structure or ground state is in some doubt; see the notes after the results.", "values": {"mean_charges_e": {"Fe": 0.56, "Te": -0.49, "Se": -0.78}, "charges_of_unlike_sites_e": {"Fe1": 0.58, "Fe2": 0.54, "Fe3": 0.49, "Fe4": 0.64}, "mean_basin_volumes_Å3": {"Fe": 13.5, "Te": 35.6, "Se": 30.8}}, "structure": {"cell": {"a": 3.953, "b": 6.256, "c": 7.76, "alpha": 89.13, "beta": 88.26, "gamma": 87.98}, "sites": [["Fe", "1a", 0, 0, 0], ["Fe", "1a", 0.0315, 0.0142, 0.5096], ["Fe", "1a", 0.4672, 0.9983, 0.7474], ["Fe", "1a", 0.5069, 0.0008, 0.2634], ["Te", "1a", 0.4859, 0.269, 0.0021], ["Te", "1a", 0.5261, 0.29, 0.5003], ["Te", "1a", 0.9719, 0.7225, 0.7546], ["Se", "1a", 0.0191, 0.7777, 0.2602]], "relaxed_in": "r²SCAN+rVV10", "starting_structure": "a calculated one from the Materials Project"}, "ground_state": {"method": "r²SCAN+rVV10", "program": "our DFT code", "energy_above_hull_meV_per_atom": 0, "magnetic_order": "antiferromagnetic"}, "notes_on_the_results": {"notes": ["The remaining notes are on the crystal's structure and ground state.", "The crystal's relaxation began in space group Pmm2 with 8 atoms in the primitive cell, and didn't keep that symmetry."]}, "run_times": {"this_property": ["Our DFT code, r²SCAN+rVV10 single point with Bader charges (16 atoms, 120 k-points, spin-polarised): 4.5 min on 16 vCPUs (Intel Xeon)."]}}